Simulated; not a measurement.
{"formula": "Cs3Bi2I6Cl3", "space_group": "P-3m1", "property": "the band gap in the modified Becke–Johnson potential, a semilocal stand-in for a hybrid", "method": {"name": "the mBJ potential, starting from the crystal as relaxed in r²SCAN+rVV10", "program": "VASP 6.6.1", "run_in": "mBJ", "in_general": "Tran and Blaha's potential (2009) is made for gaps. It is self-consistent on the ground state's structure and magnetic order, without spin–orbit coupling. In our tests against measured gaps, it erred by 0.2 eV without bias for 29 common s–p semiconductors, where r²SCAN was 0.55 too low. mBJ averaged 0.7 too low for wide-gap insulators, 0.4 for empty d shells and 1.3 for copper(I). Open d shells can be far off. VASP gives the potential and its levels, and our own scripts find the band edges.", "caveats": ["The authors of mBJ fitted its two parameters to the measured band gaps of 23 solids, and this crystal may have been among them."]}, "structure": {"cell": {"a": 8.231, "c": 9.941}, "sites": [["Cs", "1a", 0, 0, 0], ["Cs", "2d", "1/3", "2/3", 0.3148], ["Bi", "2d", "1/3", "2/3", 0.8353], ["I", "6i", 0.163, 0.837, 0.67], ["Cl", "3e", 0.5, 0, 0]], "relaxed_in": "r²SCAN+rVV10", "starting_structure": "a calculated one, made by putting other elements into a structure from the Materials Project or the Crystallography Open Database and relaxing it with the learned potential PET-OMat"}, "values": {"band_gap_in_mBJ_in_eV": 2.6, "excess_of_the_least_direct_gap_over_the_band_gap_in_mBJ_in_eV": 0.02}, "notes_on_the_results": {"notes": ["Band gap in mBJ, by VASP, on the structure that r²SCAN+rVV10 gave: 2.60 eV, indirect, from a point near k = (0.13, 0, 0) to Γ. At their nearest, the two edges' k-points lie 0.12 Å⁻¹ apart. The least direct gap is 2.62 eV, at Γ. Here k is in the reciprocal axes of the conventional cell.", "The potential's strength c, which follows from the cell's mean of |∇ρ|/ρ, is 1.29. Becke and Johnson's own potential has c = 1.", "Band gap in r²SCAN+rVV10 itself, by our DFT code in the ground state: 2.26 eV, indirect, from a point near k = (0.12, 0.08, 0) to Γ."]}, "run_times": {"this_calculation": ["VASP, mBJ ground state and band-edge search (14 atoms, 18 k-points): 5.0 min on 16 vCPUs (Intel Xeon)."]}}